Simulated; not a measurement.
{"formula": "HgCdI4", "space_group": "P-4m2", "property": "effective masses", "method": {"name": "r²SCAN+rVV10 without spin–orbit coupling or phonons, as the bare bands' conductivity masses, averaged over each edge's carriers at 300 K", "program": "The DFT code and BoltzTraP2 26.3.1", "known_error": "In our tests against HSE06 with spin–orbit coupling, r²SCAN's mean masses were 8% off for the electrons of 12 semiconductors and 13% off for the holes of nine, which were mostly too light."}, "notes": ["A carrier's mass is the harmonic mean over directions.", "The distance to the next band is the least at one k-point, among the states within 0.1 eV of the edge.", "Spin–orbit coupling on its heavy atoms can change the masses markedly.", "Spin–orbit coupling splits a degenerate valence top, and can make the holes' density-of-states mass lighter.", "The remaining notes are on the crystal's structure and ground state.", "The gap of a halide in r²SCAN+rVV10 is typically 25 to 35% too narrow, by our tests.", "With spin–orbit coupling a gap in r²SCAN+rVV10 is usually too narrow, so it needn't be nearer the real one than the gap without."], "values": {"electron_mass_mₑ": 0.29, "electron_masses_by_direction_mₑ": {"in the ab plane": 0.27, "along c": 0.34}, "electron_density_of_states_mass_mₑ": 0.27, "effective_density_of_conduction_states_at_300_K_per_cm3": 3.6e+18, "conduction_bottom_at": "Γ", "distance_to_the_next_conduction_band_eV": 1.3, "hole_mass_mₑ": 1.2, "hole_masses_by_direction_mₑ": {"in the ab plane": 1.1, "along c": 1.9}, "hole_density_of_states_mass_mₑ": 2.5, "effective_density_of_valence_states_at_300_K_per_cm3": 9.7e+19, "valence_top_at": "Γ", "distance_to_the_next_valence_band_eV": 0.0}, "structure": {"cell": {"a": 4.391, "c": 12.59}, "sites": [["Hg", "1a", 0, 0, 0], ["Cd", "1c", 0.5, 0.5, 0.5], ["I", "2g", 0, 0.5, 0.1405], ["I", "2g", 0, 0.5, 0.6386]], "relaxed_in": "r²SCAN+rVV10", "starting_structure": "a calculated one from the Open Quantum Materials Database"}, "ground_state": {"method": "r²SCAN+rVV10", "program": "dft", "energy_above_hull_meV_per_atom": 17, "magnetic_order": "none"}, "notes_on_the_results": {"notes": ["Two bands meet at the valence top, to within 5 meV."]}, "run_times": {"this_property": ["r²SCAN+rVV10 single point with band energies, 3 runs (6 atoms, 36 k-points): from 30 s (bands at 40 k-points) to 69 s (bands at 106 k-points) on 4 vCPUs (Intel Xeon), summing to 2.2 min.", "r²SCAN+rVV10 single point with band energies, 3 runs (6 atoms, 36 k-points): from 11 s (bands at 218 k-points) to 12 s (bands at 320 k-points) on 16 vCPUs (AMD EPYC), summing to 34 s.", "BoltzTraP2, band interpolation and Boltzmann transport (6 atoms, 5 bands, 394 irreducible k-points): 9 s on 4 vCPUs (Intel Xeon).", "Together these used 18 vCPU-minutes."]}}